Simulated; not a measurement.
{"material": "amorphous La₀.₉Hf₀.₁O₁.₅₅ on Si", "family": "amorphous insulators on silicon, germanium and other cubic channels", "design": {"channel": "Si", "host": "La", "guest": "Hf", "share": 0.1, "nitrogen": 0}, "what": "one periodic stack of amorphous La₀.₉Hf₀.₁O₁.₅₅ and Si(001), with two interfaces", "formula": "Hf4La36O78Si88", "method": "A stack is periodic, with two abrupt interfaces on Si(001), and has no native oxide, interlayer, hydrogen or fixed charge. The insulator has just enough extra anions to take the electrons of the faces' cut bonds. The insulator was melted and quenched between the faces by the learned potential PET-MAD, with every mass set to 25 u, under restraints that keep the channel whole, its back bonds free of anions, the anions apart and the film unpolarised. Then r²SCAN relaxed it for up to about eight steps at one k-point, with the channel's inner planes held, and lined up the two sides by the potentials at their atoms. The insulator's edges are medians over 6 cells of the glass alone, which PET-MAD quenched and r²SCAN relaxed. They are from PBE0 with 1/ε∞ of exact exchange, in one snapshot of PET-MAD's zero-point and 300 K vibrations. The channel's edges are HSE06's at r²SCAN's lattice, with the valence edge raised as spin–orbit coupling raises r²SCAN's. The code is our DFT code, but for the channel's lattice and spin–orbit shift and the glass's ε∞, which are VASP's.", "check_against_measurements": {"summary": "This method failed its check, against internal photoemission from one group on 12 channels and photoemission from seven groups on silicon. Between channels, a change in the insulator's conduction edge over the channel's valence edge was 0.68 eV off (root mean square), where 0.5 was allowed and predicting no change gives 0.70. A change of insulator was 0.69 eV off for electrons, against 0.64, and 0.87 for holes, against 0.92. Without silica, both were about twice as far off as predicting no change. Against internal photoemission, the conduction edges of insulators other than silica lay 0.5 eV too low on silicon, on average, and 0.5 eV too high on germanium. Barriers for holes were 0.7 eV too high on average, and Al₂O₃'s and HfO₂'s on silicon 0.9 to 2.3 eV too high. Nine of the alloy channels weren't compared, SiGe among them. The channel's gap, which the barrier for electrons subtracts, is unchecked, as are the density, the permittivity and the bonds.", "properties": {}}, "caveats": ["The potential feels no long-range field, and it sets where the ions near the interface end up, and so the interface's dipole. Melting eight pairs again in r²SCAN moved their mean barriers by up to 0.7 eV, and the standard errors leave that out.", "A stack has a gap if r²SCAN gives it over 0.3 eV at its one k-point. The others are averaged in, and the mean is unsound if they are the majority.", "By our own rule, a cell is partly crystallised if its cations' strongest Bragg peak is over half a perfect crystal's. Glassy ones have 0.15 to 0.4 of it, and some lie between.", "The hybrid's gaps of these glasses can miss those of real films by about 2 eV either way. Silica's is 9.9 eV against a measured 8.9 (Afanas'ev and Stesmans, 2000)."], "against_photoemission": "This very pair wasn't compared. In the check's AlLaO₃ on Si, the insulator's conduction edge over the channel's valence edge is within 0.1 eV of one group's measured value, and the barrier for holes is 0.36 eV above what follows from that group's gap of the insulator. In the check's LaLuO₃ on Si, the insulator's conduction edge over the channel's valence edge is 0.12 eV below one group's measured value, and the barrier for holes is 0.21 eV above what follows from that group's gap of the insulator. In the check's LaScO₃ on Si, the insulator's conduction edge over the channel's valence edge is 0.18 eV below one group's measured value, and the barrier for holes is within 0.1 eV of what follows from that group's gap of the insulator. This design may miss by another amount.", "this_stack": {"electron_barrier_ev": 2.386, "hole_barrier_ev": 1.656, "r2scan_gap_at_one_k_point_ev": 0.353}, "mean_of_all_stacks": {"electron_barrier_ev": 1.825, "hole_barrier_ev": 2.216, "percent_with_a_gap": 100.0}, "partly_crystallised": false, "strongest_bragg_peak_of_the_cations": 0.328, "mean_atom_of_the_channel_faces": {"bonds_to_insulator_anions": 1.938, "bonds_to_insulator_cations": 0.0, "bonds_along_the_face": 0.0, "share_with_under_four_bonds": 0.062}, "largest_force_left_ev_angstrom": 0.069, "quench_ps": 13.8, "structure_from_learned_potential": {"lattice_angstrom": [[10.88, 0.0, 0.0], [0.0, 10.88, 0.0], [0.0, 0.0, 32.373]], "sites_fractional": [["Si", 0.0286, 0.0092, 0.4224], ["Si", 0.2381, 0.2139, 0.4171], ["Si", 0.9816, 0.4682, 0.4235], ["Si", 0.2739, 0.7665, 0.4203], ["Si", 0.4896, 0.9751, 0.4253], ["Si", 0.7733, 0.2583, 0.4229], ["Si", 0.5183, 0.5154, 0.4205], ["Si", 0.7259, 0.7246, 0.4176], ["Si", 0.1261, 0.3664, 0.3796], ["Si", 0.3821, 0.1079, 0.3775], ["Si", 0.1305, 0.8722, 0.3779], ["Si", 0.376, 0.621, 0.3778], ["Si", 0.6293, 0.3688, 0.3805], ["Si", 0.8798, 0.1166, 0.3807], ["Si", 0.6218, 0.8721, 0.3775], ["Si", 0.8756, 0.6144, 0.3798], ["Si", 0.998, 0.2464, 0.3368], ["Si", 0.25, 0.9965, 0.3347], ["Si", 0.9987, 0.7465, 0.3378], ["Si", 0.247, 0.4967, 0.3372], ["Si", 0.5001, 0.248, 0.3376], ["Si", 0.7504, 0.999, 0.3374], ["Si", 0.4981, 0.7481, 0.3354], ["Si", 0.7483, 0.4965, 0.3364], ["Si", 0.125, 0.125, 0.2941], ["Si", 0.375, 0.375, 0.2941], ["Si", 0.125, 0.625, 0.2941], ["Si", 0.375, 0.875, 0.2941], ["Si", 0.625, 0.125, 0.2941], ["Si", 0.875, 0.375, 0.2941], ["Si", 0.625, 0.625, 0.2941], ["Si", 0.875, 0.875, 0.2941], ["Si", 0.0, 0.0, 0.2521], ["Si", 0.25, 0.25, 0.2521], ["Si", 0.0, 0.5, 0.2521], ["Si", 0.25, 0.75, 0.2521], ["Si", 0.5, 0.0, 0.2521], ["Si", 0.75, 0.25, 0.2521], ["Si", 0.5, 0.5, 0.2521], ["Si", 0.75, 0.75, 0.2521], ["Si", 0.125, 0.375, 0.21], ["Si", 0.375, 0.125, 0.21], ["Si", 0.125, 0.875, 0.21], ["Si", 0.375, 0.625, 0.21], ["Si", 0.625, 0.375, 0.21], ["Si", 0.875, 0.125, 0.21], ["Si", 0.625, 0.875, 0.21], ["Si", 0.875, 0.625, 0.21], ["Si", 0.0, 0.25, 0.168], ["Si", 0.25, 0.0, 0.168], ["Si", 0.0, 0.75, 0.168], ["Si", 0.25, 0.5, 0.168], ["Si", 0.5, 0.25, 0.168], ["Si", 0.75, 0.0, 0.168], ["Si", 0.5, 0.75, 0.168], ["Si", 0.75, 0.5, 0.168], ["Si", 0.125, 0.125, 0.126], ["Si", 0.375, 0.375, 0.126], ["Si", 0.125, 0.625, 0.126], ["Si", 0.375, 0.875, 0.126], ["Si", 0.625, 0.125, 0.126], ["Si", 0.875, 0.375, 0.126], ["Si", 0.625, 0.625, 0.126], ["Si", 0.875, 0.875, 0.126], ["Si", 0.9959, 0.0021, 0.0829], ["Si", 0.2483, 0.2534, 0.0829], ["Si", 0.0045, 0.4983, 0.0833], ["Si", 0.2452, 0.7541, 0.0832], ["Si", 0.5062, 0.9958, 0.0857], ["Si", 0.7481, 0.2504, 0.0853], ["Si", 0.4975, 0.5035, 0.0835], ["Si", 0.7491, 0.7512, 0.082], ["Si", 0.1288, 0.3776, 0.037], ["Si", 0.3855, 0.1267, 0.0471], ["Si", 0.1192, 0.8802, 0.0396], ["Si", 0.3723, 0.6293, 0.041], ["Si", 0.6296, 0.3805, 0.0437], ["Si", 0.8615, 0.1218, 0.0416], ["Si", 0.6238, 0.8778, 0.0386], ["Si", 0.8824, 0.6279, 0.0422], ["Si", 0.9683, 0.2684, 0.0036], ["Si", 0.2762, 0.9917, 0.0063], ["Si", 0.0119, 0.7367, 0.9958], ["Si", 0.2313, 0.5332, 0.9951], ["Si", 0.5207, 0.2372, 0.0046], ["Si", 0.7189, 0.0207, 0.993], ["Si", 0.4729, 0.7781, 0.999], ["Si", 0.7753, 0.4853, 0.0022], ["O", 0.6404, 0.2823, 0.6409], ["O", 0.4305, 0.9459, 0.8875], ["La", 0.7381, 0.1787, 0.5746], ["O", 0.1033, 0.5495, 0.7317], ["La", 0.3457, 0.9615, 0.82], ["O", 0.561, 0.0804, 0.5401], ["O", 0.6291, 0.1903, 0.8702], ["La", 0.3885, 0.2864, 0.7766], ["O", 0.8763, 0.3645, 0.4342], ["O", 0.0147, 0.8882, 0.6768], ["La", 0.7959, 0.1957, 0.911], ["O", 0.6203, 0.3508, 0.5484], ["O", 0.001, 0.2281, 0.6864], ["O", 0.0363, 0.52, 0.4663], ["La", 0.1014, 0.272, 0.6207], ["O", 0.9686, 0.1021, 0.8815], ["O", 0.8816, 0.327, 0.611], ["O", 0.4651, 0.0759, 0.7602], ["O", 0.3307, 0.1695, 0.8358], ["Hf", 0.2041, 0.8966, 0.6511], ["La", 0.1603, 0.5989, 0.5934], ["O", 0.9739, 0.76, 0.7961], ["O", 0.711, 0.2028, 0.4635], ["La", 0.2759, 0.7777, 0.912], ["La", 0.7738, 0.9406, 0.6838], ["O", 0.0926, 0.7674, 0.5534], ["La", 0.1414, 0.6335, 0.8007], ["O", 0.1923, 0.2384, 0.8986], ["O", 0.7251, 0.545, 0.9596], ["La", 0.2417, 0.4438, 0.8762], ["O", 0.4012, 0.1861, 0.6244], ["O", 0.9545, 0.767, 0.9515], ["O", 0.1311, 0.9911, 0.8028], ["O", 0.692, 0.9182, 0.7502], ["La", 0.6309, 0.4137, 0.8433], ["O", 0.781, 0.6818, 0.7212], ["O", 0.1231, 0.6351, 0.9849], ["La", 0.4335, 0.1706, 0.9019], ["O", 0.6048, 0.5817, 0.7871], ["O", 0.8353, 0.7223, 0.5427], ["La", 0.4648, 0.3866, 0.5977], ["O", 0.9919, 0.1904, 0.9612], ["O", 0.5061, 0.7322, 0.9525], ["O", 0.3509, 0.267, 0.5432], ["La", 0.3054, 0.5581, 0.6986], ["O", 0.7846, 0.782, 0.4586], ["Hf", 0.1108, 0.1011, 0.9245], ["O", 0.3514, 0.874, 0.6143], ["O", 0.3069, 0.2629, 0.4578], ["La", 0.7938, 0.5377, 0.5841], ["O", 0.6212, 0.138, 0.9842], ["La", 0.5472, 0.7646, 0.6218], ["La", 0.9665, 0.8843, 0.8556], ["La", 0.9989, 0.3603, 0.7458], ["O", 0.3401, 0.7, 0.7623], ["O", 0.5596, 0.9484, 0.6714], ["O", 0.2445, 0.4385, 0.6382], ["La", 0.6271, 0.8407, 0.8865], ["O", 0.9566, 0.6154, 0.6211], ["O", 0.3608, 0.8772, 0.9875], ["Hf", 0.4468, 0.654, 0.8148], ["O", 0.4534, 0.3827, 0.8863], ["O", 0.4619, 0.3017, 0.9646], ["O", 0.0954, 0.404, 0.563], ["La", 0.6352, 0.5135, 0.7165], ["O", 0.7688, 0.9447, 0.8388], ["O", 0.4611, 0.4755, 0.465], ["O", 0.2269, 0.7088, 0.4637], ["O", 0.8082, 0.3929, 0.8836], ["La", 0.3591, 0.057, 0.5746], ["O", 0.8726, 0.3762, 0.9852], ["La", 0.9068, 0.5802, 0.9088], ["O", 0.4927, 0.6731, 0.6887], ["La", 0.7043, 0.1076, 0.7861], ["O", 0.7486, 0.9827, 0.9458], ["O", 0.5359, 0.7864, 0.5429], ["O", 0.1097, 0.6212, 0.8814], ["O", 0.8247, 0.0873, 0.634], ["O", 0.7213, 0.1504, 0.7103], ["La", 0.7539, 0.7541, 0.7895], ["O", 0.9936, 0.9356, 0.463], ["Hf", 0.8143, 0.2556, 0.6671], ["O", 0.8267, 0.4142, 0.7029], ["La", 0.6855, 0.9036, 0.5108], ["O", 0.5309, 0.8239, 0.8119], ["O", 0.1896, 0.7083, 0.6577], ["La", 0.9692, 0.6694, 0.6885], ["O", 0.2973, 0.7479, 0.8435], ["La", 0.0836, 0.0472, 0.7339], ["O", 0.2463, 0.0724, 0.9655], ["O", 0.2938, 0.5187, 0.9494], ["La", 0.4738, 0.8622, 0.7305], ["La", 0.9275, 0.8661, 0.5905], ["O", 0.9264, 0.171, 0.7791], ["O", 0.3873, 0.859, 0.4359], ["La", 0.4211, 0.6728, 0.502], ["La", 0.0951, 0.1958, 0.827], ["O", 0.3501, 0.4891, 0.8144], ["O", 0.3308, 0.5446, 0.5465], ["O", 0.1795, 0.2273, 0.7554], ["O", 0.1559, 0.0429, 0.6137], ["La", 0.5105, 0.1632, 0.6845], ["O", 0.6048, 0.5563, 0.6116], ["O", 0.4466, 0.3868, 0.7122], ["O", 0.8258, 0.999, 0.5482], ["O", 0.5237, 0.6283, 0.8737], ["O", 0.6088, 0.3064, 0.7853], ["La", 0.2141, 0.3988, 0.5073], ["La", 0.5152, 0.5112, 0.9398], ["O", 0.0916, 0.414, 0.8186], ["O", 0.7572, 0.802, 0.6286], ["O", 0.27, 0.9585, 0.7032], ["O", 0.8051, 0.711, 0.8698], ["La", 0.9966, 0.7367, 0.4907], ["La", 0.5171, 0.2489, 0.4932], ["O", 0.6141, 0.6294, 0.4336], ["O", 0.1496, 0.9372, 0.8975], ["O", 0.1275, 0.1205, 0.4324]]}, "structure_after_r2scan": {"lattice_angstrom": [[10.88, 0.0, 0.0], [0.0, 10.88, 0.0], [0.0, 0.0, 32.373]], "sites_fractional": [["Si", 0.0281, 0.0133, 0.4227], ["Si", 0.2388, 0.2183, 0.4174], ["Si", 0.9787, 0.4713, 0.4239], ["Si", 0.2709, 0.7678, 0.4212], ["Si", 0.4865, 0.9785, 0.4276], ["Si", 0.7721, 0.2594, 0.4238], ["Si", 0.5177, 0.5206, 0.4207], ["Si", 0.725, 0.731, 0.4174], ["Si", 0.1249, 0.3702, 0.3791], ["Si", 0.3841, 0.1091, 0.3772], ["Si", 0.1284, 0.8722, 0.3775], ["Si", 0.374, 0.624, 0.3774], ["Si", 0.6265, 0.3701, 0.3804], ["Si", 0.8781, 0.1188, 0.38], ["Si", 0.6178, 0.8779, 0.377], ["Si", 0.8747, 0.6178, 0.3792], ["Si", 0.9982, 0.2474, 0.3372], ["Si", 0.2501, 0.9979, 0.3356], ["Si", 0.9984, 0.7469, 0.3374], ["Si", 0.2473, 0.4978, 0.337], ["Si", 0.4997, 0.2482, 0.3374], ["Si", 0.7499, 0.9994, 0.3371], ["Si", 0.4983, 0.7497, 0.3358], ["Si", 0.7481, 0.4966, 0.337], ["Si", 0.125, 0.125, 0.2941], ["Si", 0.375, 0.375, 0.2941], ["Si", 0.125, 0.625, 0.2941], ["Si", 0.375, 0.875, 0.2941], ["Si", 0.625, 0.125, 0.2941], ["Si", 0.875, 0.375, 0.2941], ["Si", 0.625, 0.625, 0.2941], ["Si", 0.875, 0.875, 0.2941], ["Si", 0.0, 0.0, 0.2521], ["Si", 0.25, 0.25, 0.2521], ["Si", 0.0, 0.5, 0.2521], ["Si", 0.25, 0.75, 0.2521], ["Si", 0.5, 0.0, 0.2521], ["Si", 0.75, 0.25, 0.2521], ["Si", 0.5, 0.5, 0.2521], ["Si", 0.75, 0.75, 0.2521], ["Si", 0.125, 0.375, 0.21], ["Si", 0.375, 0.125, 0.21], ["Si", 0.125, 0.875, 0.21], ["Si", 0.375, 0.625, 0.21], ["Si", 0.625, 0.375, 0.21], ["Si", 0.875, 0.125, 0.21], ["Si", 0.625, 0.875, 0.21], ["Si", 0.875, 0.625, 0.21], ["Si", 0.0, 0.25, 0.168], ["Si", 0.25, 0.0, 0.168], ["Si", 0.0, 0.75, 0.168], ["Si", 0.25, 0.5, 0.168], ["Si", 0.5, 0.25, 0.168], ["Si", 0.75, 0.0, 0.168], ["Si", 0.5, 0.75, 0.168], ["Si", 0.75, 0.5, 0.168], ["Si", 0.125, 0.125, 0.126], ["Si", 0.375, 0.375, 0.126], ["Si", 0.125, 0.625, 0.126], ["Si", 0.375, 0.875, 0.126], ["Si", 0.625, 0.125, 0.126], ["Si", 0.875, 0.375, 0.126], ["Si", 0.625, 0.625, 0.126], ["Si", 0.875, 0.875, 0.126], ["Si", 0.9949, 0.0034, 0.0836], ["Si", 0.2476, 0.2546, 0.0831], ["Si", 0.0042, 0.4987, 0.0837], ["Si", 0.2451, 0.7551, 0.0834], ["Si", 0.5043, 0.9982, 0.0853], ["Si", 0.7476, 0.2506, 0.0858], ["Si", 0.4964, 0.505, 0.0842], ["Si", 0.7477, 0.753, 0.0825], ["Si", 0.1285, 0.3793, 0.037], ["Si", 0.3844, 0.1309, 0.0465], ["Si", 0.1188, 0.8835, 0.0405], ["Si", 0.3741, 0.6317, 0.0413], ["Si", 0.6286, 0.3828, 0.0453], ["Si", 0.8612, 0.1217, 0.0422], ["Si", 0.6238, 0.8801, 0.0385], ["Si", 0.881, 0.6289, 0.0437], ["Si", 0.9655, 0.2707, 0.0049], ["Si", 0.2729, 0.997, 0.0061], ["Si", 0.0119, 0.7378, 0.9984], ["Si", 0.2323, 0.5368, 0.9961], ["Si", 0.5215, 0.2432, 0.005], ["Si", 0.7187, 0.0248, 0.9934], ["Si", 0.4708, 0.783, 0.9989], ["Si", 0.7724, 0.4882, 0.0038], ["O", 0.6401, 0.2997, 0.64], ["O", 0.4265, 0.9617, 0.8867], ["La", 0.7467, 0.1996, 0.5723], ["O", 0.1002, 0.5626, 0.7318], ["La", 0.3407, 0.9734, 0.8189], ["O", 0.5626, 0.0966, 0.5412], ["O", 0.6233, 0.2022, 0.8716], ["La", 0.3851, 0.299, 0.775], ["O", 0.8744, 0.3665, 0.4337], ["O", 0.0114, 0.9054, 0.675], ["La", 0.7895, 0.208, 0.9109], ["O", 0.6202, 0.3697, 0.5475], ["O", 0.0018, 0.242, 0.6849], ["O", 0.032, 0.5244, 0.4663], ["La", 0.1116, 0.2858, 0.6206], ["O", 0.964, 0.1188, 0.8812], ["O", 0.8831, 0.3435, 0.6096], ["O", 0.4618, 0.0906, 0.7595], ["O", 0.3238, 0.1831, 0.8347], ["Hf", 0.1996, 0.9124, 0.65], ["La", 0.1608, 0.6154, 0.5938], ["O", 0.9669, 0.7713, 0.7935], ["O", 0.713, 0.2023, 0.4643], ["La", 0.2616, 0.7835, 0.9113], ["La", 0.77, 0.9563, 0.682], ["O", 0.0899, 0.782, 0.5524], ["La", 0.1369, 0.6476, 0.7995], ["O", 0.1883, 0.2483, 0.8994], ["O", 0.7208, 0.5491, 0.9619], ["La", 0.2375, 0.4535, 0.8751], ["O", 0.3902, 0.2049, 0.6252], ["O", 0.9515, 0.7679, 0.955], ["O", 0.1258, 0.0032, 0.8021], ["O", 0.6871, 0.932, 0.7484], ["La", 0.6238, 0.4265, 0.8422], ["O", 0.775, 0.6968, 0.7187], ["O", 0.1258, 0.6408, 0.9879], ["La", 0.4259, 0.1812, 0.9012], ["O", 0.5981, 0.5947, 0.7844], ["O", 0.8341, 0.7371, 0.5416], ["La", 0.4635, 0.4018, 0.5986], ["O", 0.9882, 0.1944, 0.9625], ["O", 0.5036, 0.7402, 0.9524], ["O", 0.3515, 0.281, 0.5427], ["La", 0.3025, 0.5726, 0.6986], ["O", 0.7815, 0.7917, 0.4576], ["Hf", 0.1043, 0.1104, 0.924], ["O", 0.3462, 0.8869, 0.613], ["O", 0.3053, 0.2693, 0.4577], ["La", 0.7907, 0.5574, 0.5855], ["O", 0.623, 0.1436, 0.9862], ["La", 0.5443, 0.7813, 0.6212], ["La", 0.9601, 0.9027, 0.8518], ["La", 0.9953, 0.3738, 0.7448], ["O", 0.3333, 0.7189, 0.7623], ["O", 0.5557, 0.9638, 0.6692], ["O", 0.2469, 0.4565, 0.6381], ["La", 0.62, 0.8551, 0.8844], ["O", 0.9571, 0.6303, 0.6211], ["O", 0.3575, 0.881, 0.989], ["Hf", 0.4429, 0.6667, 0.8131], ["O", 0.447, 0.3936, 0.8856], ["O", 0.4665, 0.3099, 0.9649], ["O", 0.1026, 0.4184, 0.5623], ["La", 0.6328, 0.5288, 0.7106], ["O", 0.7619, 0.9609, 0.8377], ["O", 0.4614, 0.4827, 0.4651], ["O", 0.2255, 0.71, 0.4643], ["O", 0.7965, 0.4087, 0.8854], ["La", 0.3596, 0.0711, 0.5747], ["O", 0.8681, 0.3776, 0.9879], ["La", 0.9004, 0.5954, 0.9079], ["O", 0.4852, 0.6909, 0.6879], ["La", 0.7, 0.1199, 0.7844], ["O", 0.7475, 0.9901, 0.946], ["O", 0.5348, 0.8044, 0.5425], ["O", 0.1076, 0.6336, 0.8834], ["O", 0.8232, 0.1033, 0.6318], ["O", 0.7228, 0.166, 0.7085], ["La", 0.7468, 0.7654, 0.7868], ["O", 0.9915, 0.9448, 0.4636], ["Hf", 0.8163, 0.2717, 0.6651], ["O", 0.8269, 0.431, 0.7005], ["La", 0.6873, 0.9231, 0.5106], ["O", 0.5273, 0.8362, 0.8113], ["O", 0.1863, 0.7239, 0.658], ["La", 0.9667, 0.6851, 0.6885], ["O", 0.293, 0.759, 0.8434], ["La", 0.08, 0.0639, 0.7323], ["O", 0.2393, 0.0752, 0.9654], ["O", 0.2917, 0.5236, 0.9501], ["La", 0.4672, 0.8785, 0.7286], ["La", 0.9274, 0.8851, 0.5901], ["O", 0.9242, 0.1837, 0.7781], ["O", 0.3827, 0.8631, 0.4351], ["La", 0.4254, 0.6833, 0.5034], ["La", 0.091, 0.2093, 0.8261], ["O", 0.3445, 0.5025, 0.813], ["O", 0.3359, 0.5598, 0.5477], ["O", 0.176, 0.2432, 0.7545], ["O", 0.1527, 0.0574, 0.6122], ["La", 0.5106, 0.1803, 0.6831], ["O", 0.604, 0.5698, 0.6163], ["O", 0.4458, 0.4016, 0.7105], ["O", 0.83, 0.0172, 0.546], ["O", 0.5198, 0.6379, 0.8721], ["O", 0.6047, 0.3158, 0.7854], ["La", 0.2176, 0.4149, 0.507], ["La", 0.5137, 0.5217, 0.9379], ["O", 0.0837, 0.4286, 0.8184], ["O", 0.7555, 0.8156, 0.6267], ["O", 0.2659, 0.9767, 0.7016], ["O", 0.8021, 0.7267, 0.8691], ["La", 0.9918, 0.7441, 0.4919], ["La", 0.5177, 0.2635, 0.4951], ["O", 0.6161, 0.6324, 0.4317], ["O", 0.1363, 0.9439, 0.8982], ["O", 0.1287, 0.123, 0.4306]]}, "definitions": "The barrier for holes is the channel's valence edge less the insulator's, and that for electrons is the insulator's conduction edge less the channel's. By our own rule, the glass's valence edge passes over one filled level for every 20 anions, which in oxides usually puts it 0.2 to 0.7 eV under the highest, and with nitrogen can put it further. Its conduction edge passes over up to as many empty levels that are spread over fewer than ten atoms.", "run_times": ["r²SCAN and HSE06 on the channel's crystal in our DFT code (8 atoms): 26 s on 16 vCPUs (Intel Xeon).", "melt, quench and vibrations of the glass with PET-MAD, 6 runs (92 atoms): 702 to 2,034 s each on 4 vCPUs (AMD EPYC, Intel Xeon).", "r²SCAN relaxation of the glass in our DFT code, 6 runs (92 atoms): 170 to 773 s each on 16 vCPUs (AMD EPYC, Intel Xeon).", "levels of the glass in our DFT code, once with HSE06 and twice with dielectric-dependent PBE0, 6 runs (92 atoms): 469 to 843 s each on 16 vCPUs (AMD EPYC, Intel Xeon).", "melt and quench of the insulator on the channel with PET-MAD, 10 runs (206 atoms): 466 to 1,811 s each on 16 vCPUs (AMD EPYC, Intel Xeon).", "r²SCAN relaxation of the stack in our DFT code, 10 runs (206 atoms): 131 to 297 s each on 16 vCPUs (AMD EPYC, Intel Xeon)."]}